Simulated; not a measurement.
{"formula": "C16H26Cu2N4O12", "space_group": "P-1", "property": "electric field gradients and quadrupole couplings", "method": {"name": "r²SCAN+rVV10", "program": "dft", "known_error": "In our tests on 74 crystals, none a known magnet or with a U, 83 quadrupole couplings lay typically 10% from the measured ones, but small ones can be far off, and in four salts with nearly degenerate d orbitals Fe's Mössbauer splittings were mostly 1.6 to 3 times too large."}, "notes": ["The gradients are for atoms at rest. Vzz is the tensor's principal value of largest size. A coupling is the size of eQVzz/h, for the isotope's tabulated quadrupole moment Q (Stone, IAEA, INDC(NDS)-0833, 2021). A site's number counts its element's sites in the structure's order.", "The gradients are those of the magnetic state, whose order, uneven filling of the orbitals or slight distortion can give a site a gradient or an asymmetry that the structure's symmetry forbids. Where it makes a site's atoms differ, the largest is given. An NQR line leaves out the hyperfine field of that order, which would split it.", "Our tests had no ²H, and no ¹⁴N in a molecule. Where water or a CH₃, NH₃ or NH₄ group turns, a measured coupling is an average, and can be far smaller.", "The remaining notes are on the crystal's structure and ground state.", "r²SCAN binds monovalent Cu in oxides too weakly against divalent Cu and the metal, by about 0.1 eV for each Cu atom in our test against measurement. So it makes Cu₂O unstable against CuO and Cu, though the real one is stable.", "Without a U, the gap in r²SCAN+rVV10 of a compound with moments on an open d shell can be several times too narrow.", "r²SCAN+rVV10 can choose the wrong magnetic order, or give one to a crystal that really has none."], "caution": "Some of these results are doubtful; see the notes after them.", "values": {"sites": {"N1": {"Vzz_1e21_V_per_m2": -11.3, "asymmetry": 0.02, "isotope": "14N", "quadrupole_coupling_size_MHz": 5.59, "highest_NQR_line_MHz": 4.22}, "N2": {"Vzz_1e21_V_per_m2": -9.23, "asymmetry": 0.08, "isotope": "14N", "quadrupole_coupling_size_MHz": 4.56, "highest_NQR_line_MHz": 3.52}, "H1": {"Vzz_1e21_V_per_m2": 2.74, "asymmetry": 0.03, "isotope": "2H", "quadrupole_coupling_size_MHz": 0.189, "highest_NQR_line_MHz": 0.143}, "H2": {"Vzz_1e21_V_per_m2": 2.77, "asymmetry": 0.04, "isotope": "2H", "quadrupole_coupling_size_MHz": 0.191, "highest_NQR_line_MHz": 0.145}, "H3": {"Vzz_1e21_V_per_m2": 2.8, "asymmetry": 0.09, "isotope": "2H", "quadrupole_coupling_size_MHz": 0.193, "highest_NQR_line_MHz": 0.149}, "H4": {"Vzz_1e21_V_per_m2": 3.86, "asymmetry": 0.11, "isotope": "2H", "quadrupole_coupling_size_MHz": 0.267, "highest_NQR_line_MHz": 0.208}, "H5": {"Vzz_1e21_V_per_m2": 2.8, "asymmetry": 0.04, "isotope": "2H", "quadrupole_coupling_size_MHz": 0.194, "highest_NQR_line_MHz": 0.147}, "H6": {"Vzz_1e21_V_per_m2": 4.02, "asymmetry": 0.09, "isotope": "2H", "quadrupole_coupling_size_MHz": 0.278, "highest_NQR_line_MHz": 0.215}, "H7": {"Vzz_1e21_V_per_m2": 3.43, "asymmetry": 0.14, "isotope": "2H", "quadrupole_coupling_size_MHz": 0.237, "highest_NQR_line_MHz": 0.186}, "H8": {"Vzz_1e21_V_per_m2": 2.82, "asymmetry": 0.08, "isotope": "2H", "quadrupole_coupling_size_MHz": 0.195, "highest_NQR_line_MHz": 0.15}, "H9": {"Vzz_1e21_V_per_m2": 2.77, "asymmetry": 0.04, "isotope": "2H", "quadrupole_coupling_size_MHz": 0.192, "highest_NQR_line_MHz": 0.146}, "H10": {"Vzz_1e21_V_per_m2": 3.38, "asymmetry": 0.14, "isotope": "2H", "quadrupole_coupling_size_MHz": 0.233, "highest_NQR_line_MHz": 0.183}, "H11": {"Vzz_1e21_V_per_m2": 2.81, "asymmetry": 0.03, "isotope": "2H", "quadrupole_coupling_size_MHz": 0.194, "highest_NQR_line_MHz": 0.147}, "H12": {"Vzz_1e21_V_per_m2": 2.75, "asymmetry": 0.03, "isotope": "2H", "quadrupole_coupling_size_MHz": 0.19, "highest_NQR_line_MHz": 0.144}, "H13": {"Vzz_1e21_V_per_m2": 2.7, "asymmetry": 0.07, "isotope": "2H", "quadrupole_coupling_size_MHz": 0.187, "highest_NQR_line_MHz": 0.143}, "Cu": {"Vzz_1e21_V_per_m2": -18.7, "asymmetry": 0.08, "Vzz_axis": "towards a neighbouring N", "isotope": "63Cu", "quadrupole_coupling_size_MHz": 99.7, "highest_NQR_line_MHz": 49.9}, "C1": {"Vzz_1e21_V_per_m2": 4.04, "asymmetry": 0.56}, "C2": {"Vzz_1e21_V_per_m2": 1.22, "asymmetry": 0.38}, "C3": {"Vzz_1e21_V_per_m2": 3.25, "asymmetry": 0.49}, "C4": {"Vzz_1e21_V_per_m2": 3.96, "asymmetry": 0.53}, "C5": {"Vzz_1e21_V_per_m2": 3.35, "asymmetry": 0.64}, "C6": {"Vzz_1e21_V_per_m2": 3.33, "asymmetry": 0.39}, "C7": {"Vzz_1e21_V_per_m2": 1.11, "asymmetry": 0.38}, "C8": {"Vzz_1e21_V_per_m2": 3.61, "asymmetry": 0.03}, "O1": {"Vzz_1e21_V_per_m2": 10.1, "asymmetry": 0.81, "isotope": "17O", "quadrupole_coupling_size_MHz": 6.27, "highest_NQR_line_MHz": 1.71}, "O2": {"Vzz_1e21_V_per_m2": 10.1, "asymmetry": 0.92, "isotope": "17O", "quadrupole_coupling_size_MHz": 6.24, "highest_NQR_line_MHz": 1.67}, "O3": {"Vzz_1e21_V_per_m2": 10.1, "asymmetry": 0.79, "isotope": "17O", "quadrupole_coupling_size_MHz": 6.27, "highest_NQR_line_MHz": 1.72}, "O4": {"Vzz_1e21_V_per_m2": -13.6, "asymmetry": 0.83, "isotope": "17O", "quadrupole_coupling_size_MHz": 8.41, "highest_NQR_line_MHz": 2.29}, "O5": {"Vzz_1e21_V_per_m2": 10.3, "asymmetry": 0.95, "isotope": "17O", "quadrupole_coupling_size_MHz": 6.35, "highest_NQR_line_MHz": 1.69}, "O6": {"Vzz_1e21_V_per_m2": -14.3, "asymmetry": 0.79, "isotope": "17O", "quadrupole_coupling_size_MHz": 8.86, "highest_NQR_line_MHz": 2.43}}}, "structure": {"cell": {"a": 7.106, "b": 7.856, "c": 10.83, "alpha": 77.81, "beta": 81.44, "gamma": 64.7}, "sites": [["N", "2i", 0.1314, 0.0824, 0.3478], ["N", "2i", 0.2423, 1.0107, 0.2463], ["H", "2i", 0.0141, 0.5811, 0.8502], ["H", "2i", 0.0254, 0.505, 0.7036], ["H", "2i", 0.1273, 0.1414, 0.5211], ["H", "2i", 0.1762, 0.6547, 0.3335], ["H", "2i", 0.253, 0.4298, 0.7861], ["H", "2i", 0.2551, 0.7346, 0.6711], ["H", "2i", 0.2895, 0.6613, 0.5422], ["H", "2i", 0.271, 0.1346, 0.6706], ["H", "2i", 0.3214, 0.3871, 0.071], ["H", "2i", 0.3763, 0.4934, 0.3935], ["H", "2i", 0.4017, 0.3192, 0.2295], ["H", "2i", 0.4525, 0.5024, 0.1284], ["H", "2i", 0.4751, 0.1161, 0.8462], ["Cu", "2i", 0.0829, 1.0101, 0.0927], ["C", "2i", 0.052, 0.2932, 0.8708], ["C", "2i", 0.0863, 0.463, 0.7968], ["C", "2i", 0.2305, 0.0788, 0.4432], ["C", "2i", 0.3511, 0.775, 0.9125], ["C", "2i", 0.4493, 0.9358, 0.2412], ["C", "2i", 0.4489, 1.0011, 0.4455], ["C", "2i", 0.4414, 0.3672, 0.1312], ["C", "2i", 0.4395, 0.0731, 0.6608], ["O", "2i", 0.0327, 0.7831, 0.1828], ["O", "2i", 0.1122, 0.2339, 0.9818], ["O", "2i", 0.1976, 0.8223, 0.847], ["O", "2i", 0.2332, 0.5825, 0.4138], ["O", "2i", 0.3423, 0.8372, 0.0127], ["O", "2i", 0.3613, 0.6736, 0.6082]], "relaxed_in": "r²SCAN+rVV10", "starting_structure": "a measured one from the Crystallography Open Database"}, "ground_state": {"method": "r²SCAN+rVV10", "program": "dft", "energy_above_hull_meV_per_atom": 198, "magnetic_order": "antiferromagnetic"}, "notes_on_the_results": {"notes": ["By Löwdin's projections, Cu's d orbitals hold 9.28 electrons, and dxy + dx²−y² − (dxz + dyz)/2 − dz² is −0.59, with z along the axis of Vzz. These counts move charge from anions to cations, so they compare only between sites with like neighbours, and to about 0.03 electron. A positive imbalance makes Vzz more positive, but uneven p orbitals, which aren't counted, often outweigh it.", "Where the asymmetry is near 1, Vzz's sign and axis say little.", "The remaining notes are on the crystal's structure and ground state.", "Its volume ends 8% smaller than in the measured structure from which it began. The calculation leaves out thermal and zero-point expansion."]}, "run_times": {"this_property": ["r²SCAN+rVV10 single point with electric field gradients (60 atoms, 90 k-points, spin-polarised): 3.0 min on 16 vCPUs (AMD EPYC).", "r²SCAN+rVV10 single point (60 atoms, 90 k-points, spin-polarised): 3.9 min on 16 vCPUs (AMD EPYC).", "Together these used 1.8 vCPU-hours."]}}